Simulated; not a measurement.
{"formula": "Li4TaNb3O12", "space_group": "R3", "property": "vacancy", "of": {"defect": "Li vacancy", "site": ["Li", "3a", 0, 0, 0.248], "charge": 0}, "method": {"name": "r²SCAN supercell, relaxed in a fixed cell", "program": "dft", "known_error": "In 25 pure metals the vacancy's energy was 0.3 eV from the measured one on average and up to 1.1 eV off, and five vacancies other than O's in compounds with a gap were 0.2 to 1.1 eV too low; no alloy or metallic compound was checked, and of magnetic compounds only two oxides, whose O vacancies were 0.3 and 0.9 eV too high."}, "notes": ["It is in a supercell of 80 atoms that repeats every 10.3 Å.", "In the compound the chemical potential of Li is at most its element's, and wherever it is lower, the vacancy costs less by as much.", "This functional tends to spread holes that may really be localised, with a distortion and a deep level, and no starting structure was made to localise one.", "Only the neutral defect was calculated, though in a crystal with a gap a charged one may cost less.", "An element's sites are numbered in the order in which the structure lists them.", "The values leave out spin–orbit coupling.", "The remaining notes are on the crystal's structure and ground state.", "In a wide-gap oxide of Ti, V, Nb, Ta, Mo or W, the gap in r²SCAN is typically 0 to 15% below the measured edge of absorption, by our tests."], "caution": "Some of these results are doubtful; see the notes after them.", "values": {"formation_energy_with_its_atom_put_in_its_element_eV": 5.56, "the_same_with_no_atom_moved_eV": 5.94, "element_as": "bcc Li (space group Im-3m)", "change_of_net_moment_muB": null}, "structure": {"cell": {"a": 5.137, "c": 27.725}, "sites": [["Li", "3a", 0, 0, 0], ["Li", "3a", 0, 0, 0.248], ["Li", "3a", 0, 0, 0.4984], ["Li", "3a", 0, 0, 0.7486], ["Ta", "3a", 0, 0, 0.3573], ["Nb", "3a", 0, 0, 0.1076], ["Nb", "3a", 0, 0, 0.6077], ["Nb", "3a", 0, 0, 0.8577], ["O", "9b", 0.0099, 0.3783, 0.4732], ["O", "9b", 0.0105, 0.6318, 0.723], ["O", "9b", 0.0101, 0.6316, 0.2232], ["O", "9b", 0.0108, 0.3799, 0.9732]], "relaxed_in": "r²SCAN", "starting_structure": "an ordered model of a disordered alloy, made by putting other elements into a structure from the Materials Project or the Crystallography Open Database and relaxing it with the learned potential PET-OMat"}, "ground_state": {"method": "r²SCAN", "program": "dft", "energy_above_hull_meV_per_atom": 1, "magnetic_order": "none"}, "notes_on_the_results": {"notes": ["Of the sites that DFT relaxed, the cheapest is Li2.", "Relaxing moves the nearest atoms: 6 O by 0.09 Å outwards on average.", "It has no moment in this cell, where both spins share an odd number of electrons equally, though a lone vacancy would have at least one unpaired. The crystal's gap in r²SCAN is 4.00 eV, and the vacancy leaves 1.0 holes in the valence band or near it. Electrons or holes crowd the band of so small a cell, and an estimate of that, 0.06 eV, has been taken off the energy.", "A learned potential (PET-OMat) gave DFT its first guesses, and found no other low minimum by pushing the atoms around this vacancy. Also relaxed: Li1, 0.04 eV higher (its largest move is O's 0.10 Å); Li3, 0.06 eV higher (its largest move is O's 0.13 Å); Li4, 0.08 eV higher (its largest move is O's 0.14 Å)."]}, "run_times": {"this_property": ["The learned potential PET-OMat, relaxations of a supercell with a vacancy (79 atoms, 4 defect positions): 2.6 min on 16 vCPUs (AMD EPYC).", "r²SCAN relaxation in a fixed cell, 8 runs (2×2×2 k-mesh): from 15 s (79 atoms, 6 steps) to 49 s (79 atoms, spin-polarised, 8 steps) on 16 vCPUs (AMD EPYC), summing to 3.8 min.", "r²SCAN single point, 15 runs (79 atoms): from 18 s (2×2×2 k-mesh, spin-polarised) to 41 s (25 k-points, spin-polarised) on 16 vCPUs (AMD EPYC), summing to 6.2 min.", "r²SCAN single point, 2 runs: 15 s (20 atoms, 100 k-points) and 48 s (79 atoms, 2×2×2 k-mesh) on 4 vCPUs (AMD EPYC).", "Together these used 3.4 vCPU-hours.", "Its runs, timed or not, include those on the perfect crystal, but not any shared ones behind its element's energy."]}}